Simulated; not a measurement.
{"formula": "NaAuO2", "space_group": "Cmcm", "property": "lattice thermal conductivity", "of": {"temperature_K": 600}, "method": {"name": "the phonons' Boltzmann equation with three-phonon, four-phonon and isotope scattering, and wave-like tunnelling between branches, on forces from r²SCAN", "program": "The DFT code, phono3py 4.13 and FourPhonon 1.3, with our own scripts for the force constants", "known_error": "In our tests near 300 K, some in PBEsol, crystals that were too anharmonic for this method or had imaginary modes came out at 0.3 to 4 times the measured value."}, "notes": ["The crystal is taken as perfectly ordered, and any mixing of its elements on one kind of site, as in a solid solution, would usually lower the conductivity, and greatly if their masses differ widely.", "Wavevectors q are in the reciprocal axes of the conventional cell.", "The values leave out spin–orbit coupling.", "The remaining notes are on the crystal's structure and ground state.", "A real form can lie above another if it is made at high pressure or temperature. DFT can also misrank two forms, as r²SCAN puts rutile above anatase, and hcp Co above bcc.", "In our tests on compounds of Rh, Ir, Pd, Pt or Au with oxygen or a halogen, the gap in r²SCAN was typically 30 to 50% narrower than HSE06's, which may itself be too wide."], "caution": "Some of these results are doubtful; see the notes after them.", "structure": {"cell": {"a": 3.549, "b": 11.238, "c": 5.885}, "sites": [["Na", "4c", 0, 0.2163, 0.25], ["Au", "4c", 0, 0.4967, 0.25], ["O", "8f", 0, 0.3786, 0.5069]], "relaxed_in": "r²SCAN", "starting_structure": "a calculated one from the Materials Project"}, "values": {"conductivity_W_per_m_K": null}, "ground_state": {"method": "r²SCAN", "program": "dft", "energy_above_hull_meV_per_atom": 51, "magnetic_order": "none"}, "notes_on_the_results": {"notes": ["The conductivity isn't settled, since at 600 K the calculated widths of its phonons are on average 11.2% of their frequencies, and we trust this perturbation theory only up to 8%. Without four-phonon scattering, whose calculated rates are unsure once they are so high, the mean width would be 7.1%. The fitted force constants give no imaginary phonon.", "The solution itself came to 2.73 W/(m K), as a mean over directions. That and the figures below may be far off, and count as no values. In our tests, crystals that were too anharmonic mostly came out at 0.4 to 0.9 times their measured conductivities, but CuI at 4 times. The force constants were fitted to the forces in 140 randomly displaced supercells, with Born charges found by perturbation theory with r²SCAN.", "By direction, the solution came to 0.92 W/(m K) along a, 1.29 along b and 5.98 along c.", "The heat capacity is 2.66 MJ/(m³ K). In displacements as large as classical thermal motion's, the cubic forces are 22% of the harmonic ones. The strongest bonds set that figure, which says little of a loosely held atom. Over all the modes, most of which carry little heat, the phonons' widths are on average 11.2% of their frequencies, and would be 7.1% without four-phonon scattering. Four-phonon collisions make 32% of the scattering of those that carry the heat.", "Half of the heat is carried by phonons below 77 cm⁻¹, and nine tenths below 248, in a spectrum that reaches 688 and whose widest gap runs from 316 to 496. Half is carried by free paths of over 4.4 nm, in modes that hold 4.4% of the heat capacity. Half is carried by phonons that are faster than 3.5 km/s, and half by those that live longer than 1.1 ps. These medians follow whichever modes still carry the heat, so more scattering can raise them. Those figures are of the mean over directions. In the worst one, half of the heat is carried by modes that hold 1.2% of the heat capacity, and the carriers' velocities have a median component that way of 1.3 km/s, and their lifetimes a median of 2.8 ps. In the best, those are 3.0%, 4.2 km/s and 0.93 ps.", "By frequency, in steps of 100 cm⁻¹ from zero, the shares of the heat are 57, 27, 9, 0, 0 and 4%, with 3% above 600. By branch, counted from the lowest at each wavevector, the first 6 carry 11, 17, 22, 14, 2 and 1%, and the other 18 together 32%.", "These are the 8 modes with the largest shares of the heat on this mesh of 1,350 wavevectors, each with its number of equivalent wavevectors, its frequency, speed and lifetime, and their joint share: branch 3 at q = (1/15, 0, 1/9), ×4, 38 cm⁻¹, 6.0 km/s, 5.7 ps, 1.5%; branch 3 at q = (0, 0, 1/9), ×2, 38 cm⁻¹, 6.0 km/s, 8.8 ps, 1.4%; branch 2 at q = (1/15, 1/5, 1/9), ×8, 26 cm⁻¹, 2.9 km/s, 12 ps, 1.3%; branch 3 at q = (0, 1/5, 0), ×2, 25 cm⁻¹, 4.1 km/s, 20 ps, 1.3%; branch 3 at q = (1/15, 1/5, 0), ×4, 27 cm⁻¹, 3.8 km/s, 13 ps, 1.3%; branch 3 at q = (1/15, 1/5, 1/9), ×8, 41 cm⁻¹, 5.4 km/s, 3.4 ps, 1.2%; branch 2 at q = (1/15, 0, 0), ×2, 7 cm⁻¹, 1.2 km/s, 180 ps, 1.1%; branch 3 at q = (0, 1/5, 1/9), ×4, 41 cm⁻¹, 5.5 km/s, 4.2 ps, 0.9%. The modes nearest Γ also stand for the longer waves that the mesh misses, so their shares, and those of the lowest frequencies, depend on the mesh. The four-phonon rates are sampled at random, so the lifetime and share of a mode that is scattered mostly that way can be far off.", "It would be 49% higher without four-phonon scattering, the same with one isotope of each element, and 2% lower by relaxation times, which treat every collision as resisting the flow. Tunnelling between modes gives 13% of it, or 0.34 W/(m K), which is left out of the shares of the heat above. Our own correction for the longest sound waves, which phono3py's mesh samples poorly, gives 4% of the conductivity. In grains of 100 nm, whose walls scatter every phonon, it is 2.52 W/(m K), or 92% as much. That includes 0.34 W/(m K) of tunnelling, which was calculated again with the walls' scattering added to the modes' widths. Of the heat in those grains, tunnelling aside, half is carried below 83 cm⁻¹ and nine tenths below 258, and the lowest three branches carry 47%. With tunnelling, the conductivity within such a grain is 0.80 W/(m K) along a, 1.09 along b and 5.65 along c. Tunnelling isn't calculated again for the mean values without four-phonon scattering and with one isotope of each element, but is held at 0.34 W/(m K).", "By the fitted force constants, the lowest optical mode at Γ is 79 cm⁻¹, moving the atoms mostly along a, with 100% of its kinetic energy on O; and the lowest mode of the waves that double the cell, at q = (0, 0, 1/2), is 23 cm⁻¹, moving the atoms mostly along a, with 74% of its kinetic energy on Au and 20% on O. Under 40 cm⁻¹ the fit can be off by tens of cm⁻¹, and can hide a weak instability. A mode can be low because its atoms are heavy, so these shares needn't show which atom is held most loosely.", "At 600 K its phonons are strongly damped. Heat then also shifts their frequencies, which is left out, and can change the value by a third or more.", "A separate calculation of its harmonic spectrum, by frozen waves, found no imaginary mode at its own wavevectors.", "The remaining notes are on the crystal's structure and ground state.", "The crystal lies 51 meV per atom above another structure of this formula, one built by analogy with a form of NaAuSe₂, in space group P2_1/c."]}, "run_times": {"this_property": ["Drawing of randomly displaced supercells: 1 s on 4 vCPUs (Intel Xeon).", "r²SCAN single point, 96 runs: from 12 s (24 atoms, 15 k-points) to 29 s (32 atoms, 18 k-points) on 4 vCPUs (AMD EPYC), summing to 33 min.", "r²SCAN single point, 48 runs: from 8 s (32 atoms, 20 k-points) to 20 s (40 atoms, 32 k-points) on 16 vCPUs (AMD EPYC), summing to 8.7 min.", "r²SCAN DFPT permittivity and Born charges with their ground state (8 atoms, 144 k-points, further k-points of its own for the field's response): 15 s on 16 vCPUs (AMD EPYC).", "phono3py and FourPhonon, phonon Boltzmann transport with three-phonon scattering and randomly sampled four-phonon processes, after a fit of force constants to given forces (8 atoms, 1,350 three-phonon q-points): 4.8 min on 16 vCPUs (AMD EPYC).", "Together these used 5.8 vCPU-hours."]}}